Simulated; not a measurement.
{"formula": "YVW2O8", "space_group": "P2/c", "property": "band gap", "method": {"name": "HSE06, without phonons or spin–orbit coupling", "program": "dft", "known_error": "In our tests on 44 magnetic insulators of 3d metals, HSE06 missed the measured gap, mostly an edge of absorption, by 0.7 eV on average, and was usually too wide."}, "notes": ["Those differ slightly, which adds to the error of any difference between the runs, and can by itself fail a check.", "The least direct gap is taken within one spin.", "Spin–orbit coupling, which is left out, may change this gap.", "An atomic sphere holds only a third to three quarters of a 4d or 5d ion's spin.", "Coordinates of k are in the reciprocal axes of the conventional cell.", "The remaining notes are on the crystal's structure and ground state.", "The gap in r²SCAN+U may be too narrow, but a U on Mo or W can also open a gap in a crystal that is really a metal.", "The magnetic orders were compared without spin–orbit coupling, which is strong on W, and can change which is lowest.", "r²SCAN+U can choose the wrong magnetic order, or give one to a crystal that really has none."], "caution": "Some of these results are doubtful; see the notes after them.", "structure": {"cell": {"a": 5.218, "b": 5.652, "c": 10.764, "beta": 116.05}, "sites": [["Y", "2e", 0, 0.1721, 0.25], ["V", "2f", 0.5, 0.8328, 0.25], ["W", "4g", 0.2407, 0.3373, 0.9952], ["O", "4g", 0.1737, 0.4001, 0.6153], ["O", "4g", 0.251, 0.1131, 0.1227], ["O", "4g", 0.2861, 0.146, 0.8583], ["O", "4g", 0.3279, 0.3818, 0.4075]], "relaxed_in": "r²SCAN+U (U = 1 eV on V and 3 eV on W)", "starting_structure": "a calculated one from the Materials Project"}, "values": {"band_gap_eV": 0.93, "gap_type": "indirect", "valence_top_at": "zone-boundary point k = (0, 0.5, 0)", "conduction_bottom_at": "Γ", "least_direct_gap_eV": 1.03, "least_direct_gap_at": "Γ", "band_gap_with_spin_orbit_eV": null, "sizes_of_the_largest_moments_within_atomic_spheres_μB": {"V": 1.62, "W": 0.4}}, "ground_state": {"method": "r²SCAN+U", "program": "dft", "energy_above_hull_meV_per_atom": 64, "band_gap_eV": 0.73, "band_gap_with_spin_orbit_eV": 0.75, "magnetic_order": "ferromagnetic"}, "notes_on_the_results": {"notes": ["Both edges belong to the majority spin.", "HSE06 can hold up moments and open a false gap in a compound of a 4d or 5d metal that is really a metal, as many ruthenates and molybdates are.", "HSE06 with spin–orbit coupling isn't set up here for magnets. The change that the coupling makes in r²SCAN+U would leave a gap of 0.96 eV, but what it does to this partly filled shell there needn't hold in HSE06.", "The remaining notes are on the crystal's structure and ground state.", "A U works against bonds between atoms of Mo or W, and favours moments in their place. In this crystal, atoms of Mo or W have moments, and their polyhedra share edges or faces. Not all such neighbours really bond. But if these do, their moments, their couplings and the gap may be false, and a form with shorter bonds may be more stable. An oxide may also seem much more stable than it is: of 36 with such moments, the U lowered the energy above the hull in 28, and by over 100 meV per atom in 11."]}, "run_times": {"this_property": ["HSE06 single point with band energies (24 atoms, 24 k-points, bands at 7 k-points, spin-polarised): 1.7 min on 16 vCPUs (Intel Xeon).", "PBEsol+U single point, 2 runs (24 atoms, 12 k-points, spin-polarised): 7 to 8 s each on 4 vCPUs (Intel Xeon 6975P-C).", "PBEsol+U search for the lowest filling of the orbitals (24 atoms, 12 k-points, spin-polarised, light settings): 2.4 min on 4 vCPUs (Intel Xeon 6975P-C).", "HSE06 single point with band energies (24 atoms, 24 k-points, bands at 7 k-points, spin-polarised): 4.6 min on 16 vCPUs (AMD EPYC).", "Together these used 1.9 vCPU-hours."]}}